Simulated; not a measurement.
{"formula": "Th2Te3O11", "space_group": "P2_1/c", "property": "Bader charges", "method": {"name": "r²SCAN, with Bader's analysis of the density", "program": "our DFT code", "known_error": "In our tests on over 100 crystals, our DFT code's and VASP's mean charges of an element differed by 0.01 e in the median, and by about 0.3 e at most, in perchlorates, where our DFT code's match a calculation with all the electrons."}, "notes": ["Sites are numbered by element in the order of the structure's list, and are given only where an element's atoms differ by 0.05 e or more.", "A Bader charge is not an oxidation state: in a salt it's usually smaller, and in an alloy it also counts how the atoms share the space.", "Our own script averages the atoms' charges, and gives any maximum of the density on a bond between two like atoms of a non-metal or metalloid to those atoms.", "The values leave out spin–orbit coupling.", "The remaining notes are on the crystal's structure and ground state.", "The gap in r²SCAN is typically 20 to 30% too narrow, by our tests."], "values": {"mean_charges_e": {"Th": 2.89, "Te": 2.75, "O": -1.28}, "charges_of_unlike_sites_e": {"Te1": 2.42, "Te2": 3.45, "Te3": 2.39}, "mean_basin_volumes_Å3": {"Th": 17.0, "Te": 14.3, "O": 13.0}}, "structure": {"cell": {"a": 12.472, "b": 5.316, "c": 17.463, "beta": 130.69}, "sites": [["Th", "4e", 0.1489, 0.2285, 0.1013], ["Th", "4e", 0.3447, 0.2112, 0.3964], ["Te", "4e", 0.0553, 0.7058, 0.1918], ["Te", "4e", 0.248, 0.7437, 0.9965], ["Te", "4e", 0.4669, 0.6389, 0.3129], ["O", "4e", 0.0215, 0.6293, 0.072], ["O", "4e", 0.0827, 0.6014, 0.4672], ["O", "4e", 0.1456, 0.1115, 0.7363], ["O", "4e", 0.154, 0.5201, 0.8843], ["O", "4e", 0.2227, 0.594, 0.7393], ["O", "4e", 0.2419, 0.4969, 0.4217], ["O", "4e", 0.2705, 0.5172, 0.0886], ["O", "4e", 0.3464, 0.5068, 0.6143], ["O", "4e", 0.3818, 0.1809, 0.768], ["O", "4e", 0.4199, 0.6017, 0.0318], ["O", "4e", 0.4655, 0.6214, 0.4189]], "relaxed_in": "r²SCAN", "starting_structure": "a measured one from the Crystallography Open Database"}, "ground_state": {"method": "r²SCAN", "program": "our DFT code", "energy_above_hull_meV_per_atom": 1, "magnetic_order": "none"}, "run_times": {"this_property": ["Our DFT code, r²SCAN single point with Bader charges (64 atoms, 48 k-points): 2.1 min on 16 vCPUs (Intel Xeon)."]}}